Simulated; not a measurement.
{"formula": "RuO2", "space_group": "Pa-3", "property": "the elastic constants, and the bulk, shear and Young's moduli", "method": {"name": "small strains, starting from the crystal as relaxed in r²SCAN+rVV10", "program": "our DFT code", "run_in": "r²SCAN+rVV10", "as_run": ["Our DFT code strained the relaxed crystal, in r²SCAN+rVV10."], "in_general": "The cell is strained slightly along each independent direction, its atoms are relaxed, and the elastic constants are read from the stresses, in the ground state's own method and magnetic order. The moduli are Hill's means for a dense polycrystal at 0 K. They say how a perfect crystal gives at first, and nothing of when it yields or breaks. Our DFT code, VASP or ABINIT gives the forces and stresses, and our own scripts fit the constants to them. Outside our DFT code they also relax the atoms, and they correct VASP's stress for its cutoff.", "caveats": ["The ground state's runs didn't search the filling of the open d or f shell, so a state of lower energy, perhaps with a gap, may have been missed."]}, "notes": ["Our DFT code strained the relaxed crystal, in r²SCAN+rVV10."], "values": {"bulk_modulus_in_GPa": 272, "shear_modulus_in_GPa": 162, "Young's_modulus_in_GPa": 406}, "structure": {"cell": {"a": 4.834}, "sites": [["Ru", "4a", 0, 0, 0], ["O", "8c", 0.3508, 0.3508, 0.3508]], "relaxed_in": "r²SCAN+rVV10", "starting_structure": "a calculated one from the Materials Project"}, "notes_on_the_results": {"notes": ["Elastic constants in GPa (atoms relaxed under strains of about 2%, averaged over magnetic domains): C₁₁ = 459, C₁₂ = 178, C₄₄ = 178.", "A polycrystal, by Hill's mean: bulk modulus 272 GPa, shear modulus 162 GPa, Young's modulus 406 GPa, Poisson's ratio 0.25."]}, "run_times": {"this_calculation": ["Our DFT code, r²SCAN+rVV10 relaxation in a fixed cell for the elastic constants, 10 runs (12 atoms, 14×14×14 k-mesh, spin-polarised): from 4.3 min (3 steps) to 23 min (5 steps) on 16 vCPUs, summing to 2.2 h."]}}